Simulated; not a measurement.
{"formula": "Rb2K3InI6", "space_group": "C2/m", "property": "spin–orbit splittings at the band edges", "method": {"name": "r²SCAN with spin–orbit coupling", "program": "dft", "known_error": "In our tests on 11 semiconductors with no atom heavier than tellurium, r²SCAN's split-off energies were typically 5% under the measured ones (in Carrier and Wei, arXiv:cond-mat/0403409), while its gaps are usually too narrow, and its spin splittings have had only one test against measurement (Sakano et al., arXiv:1205.3005)."}, "notes": ["The bands, and so the gap, were made self-consistent with spin–orbit coupling, with no atom moved.", "The crystal has an inversion, which with time reversal keeps every level twofold, so no band's spins are split.", "Coordinates of k are in the reciprocal axes of the conventional cell.", "The remaining notes are on the crystal's structure and ground state.", "The gap of a halide in r²SCAN+rVV10 is typically 25 to 35% too narrow, by our tests."], "values": {"r²SCAN_gap_without_the_coupling_eV": 3.39, "r²SCAN_gap_with_the_coupling_eV": 3.3, "valence_top_at": "zone-boundary point k = (1, 0, −0.5)", "conduction_bottom_at": "zone-boundary point k = (1, 0, −0.5)", "valence_spin_splitting_meV": 0, "valence_spin_splitting_coefficient_α_eV_Å": 0, "conduction_spin_splitting_meV": 0, "conduction_spin_splitting_coefficient_α_eV_Å": 0}, "structure": {"cell": {"a": 21.891, "b": 5.006, "c": 10.049, "beta": 103.67}, "sites": [["Rb", "4i", 0.3347, 0, 0.1694], ["K", "2a", 0, 0, 0], ["K", "4i", 0.3325, 0, 0.6659], ["In", "2c", 0, 0, 0.5], ["I", "4i", 0.1643, 0, 0.0899], ["I", "4i", 0.1657, 0, 0.5736], ["I", "4i", 0.4964, 0, 0.7465]], "relaxed_in": "r²SCAN+rVV10", "starting_structure": "a calculated one from the Alexandria database"}, "ground_state": {"method": "r²SCAN+rVV10", "program": "dft", "energy_above_hull_meV_per_atom": 16, "magnetic_order": "none"}, "notes_on_the_results": {"notes": ["Without the coupling, neither edge is a threefold level that lies clear of the other bands, so no split-off energy is given."]}, "run_times": {"this_property": ["r²SCAN single point, 2 runs (12 atoms): 16 s (24 k-points) and 44 s (80 k-points) on 4 vCPUs (Intel Xeon).", "r²SCAN single point with band energies (12 atoms, 24 k-points, bands at 63 k-points): 22 s on 16 vCPUs (Intel Xeon).", "r²SCAN single point with band energies, 2 runs (12 atoms, 24 k-points): 26 s (bands at 14 k-points) and 27 s (bands at 15 k-points) on 4 vCPUs (Intel Xeon).", "r²SCAN+SOC single point with band energies (12 atoms, 24 k-points, with a search for the band edges over many further k-points): 32 s on 16 vCPUs (Intel Xeon).", "Together these used 22 vCPU-minutes."]}}